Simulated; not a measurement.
{"conductor": "W (bcc)", "boundary": "Σ9 (114)[1-10] symmetric tilt boundary", "disorientation_deg": 38.9, "guest": "F", "series": ["The resistance that guests add to the Σ9 (114)[1-10] symmetric tilt boundary of W (bcc)", "The resistance that F adds to conductors' grain boundaries"], "method": "Landauer transmission at zero bias between two semi-infinite perfect crystals, from plane-wave PAW DFT in our DFT code, in r²SCAN, PBEsol, LAK (the meta-GGA of Lebeda, Aschebrock and Kümmel) and PBEsol+SOC (with spin–orbit coupling), all on one structure. The junction's potential comes from a slab of 66 atoms, with about 15 Å or more of each crystal, k-points that span 38 Å or more, a Gaussian smearing of 0.1 eV and no search for lower electronic states. Each crystal's potential comes from a bulk run of its own. The plane waves fade out smoothly around 570 eV in r²SCAN, 510 eV in PBEsol, 570 eV in LAK and 510 eV in PBEsol+SOC. The conductance per area, G, is averaged over the electrons' energies at 300 K, with the atoms at rest, and is summed over 1,507 inequivalent k-points in r²SCAN, which the program refined. With G₁ and G₂ the perfect crystals' ballistic conductances, the specific resistance is 1/G − (1/G₁ + 1/G₂)/2, a formula that takes the arriving electrons' directions to be randomised. 1 fΩ m² is 10⁻¹⁵ Ω m². Those sizes and methods are of the cell with 4.69 guests per nm². The clean boundary has the same cutoffs, in its own repeat.", "structure_found_by": "The clean boundary is flat, ordered and at 0 K. 4,197 trials on interatomic potentials, ranked by the learned potential PET-MAD, proposed its forms. r²SCAN relaxed the best in a periodic bicrystal, whose boundaries are about 13 Å apart, and this is the lowest that ended soundly, or the simplest that ties with it. It was then set between two perfect crystals at r²SCAN's lattice, which were held at the offset of that bicrystal's grains, and r²SCAN relaxed the 19 Å between them again, in a slab with about 7 Å or more of each. At 1.17 guests per nm², a learned potential proposed the guest's sites, r²SCAN relaxed 6 of them, and the lowest sound one was taken. Each denser cell starts from that site in a smaller repeat, with no new search, so it needn't be the lowest form at its coverage, and whether it would form wasn't calculated. Every cell was relaxed as a bicrystal with guests at one of its two boundaries, whose grains could part and slide, and then between perfect crystals as the clean one was. The guests are an ordered array, and not a random one. The dilute guest had no moment over 0.1 μB, so no cell has spin.", "tests": "On 15 ordered grain boundaries in 11 conductors, 25 Å of each crystal in the slab changed the resistance by at most 0.5%. Relaxing a region about 10 Å thicker around each of those boundaries changed its resistance by at most 2%. As a second code, SIESTA with TBtrans repeated 200 of our smaller ordered boundaries in PBEsol, on the same structures and by the same formula. Of those, 95 had a guest, and 183 were drawn at random. It gave no result on 2 more. Our DFT code's whole resistance differed from SIESTA's by a median 1.3%, and by at most 20%. In seven null tests, in which the guest was the host's own atom in a shaken supercell, the resistance came within 1.5% of the clean boundary's, and our margin for a real change is twice that. Without the refined run, what the guests add in the main method moved by a median 0.2% of the clean boundary's resistance, and by at most 3%, in 51 cells of 19 cases. A null test at copper's coherent twin was then 3.6% off, so without that run the margin is 7% at a boundary that reflects under a tenth.", "lab_check": "We found no usable measurement of what a known amount of an impurity adds to a boundary's resistance. On elemental metals' clean boundaries this method missed its lab check, as in earlier studies, since real polycrystals resisted up to several times as much.", "the_dilute_site": {"about": "In r²SCAN, PBEsol and RPBE, on r²SCAN's structures, scaled to each method's lattice, at a fixed length and at 0 K. A negative energy favours the boundary over the guest's lowest site in the bulk. In 20 tests, twice the area moved such an energy by about 0.04 eV on average (3 to 6% of the mean size), and by 0.2 eV at most. The lab check above isn't of these energies.", "sort": "an added atom", "distance_from_the_boundary's_plane_A": 0.06, "segregation_energy_eV": {"r²SCAN": -3.48, "PBEsol": -3.27, "RPBE": -3.13}}, "by_coverage": [{"guests_per_nm2": 1.17, "guests'_spacing_along_their_rows_and_between_those_A": [9.0, 9.5], "doubts": ["Some of these results are doubtful; see the notes after them."], "results": {"r²SCAN": {"specific_resistance_fOhm_m2": 1.44, "conductance_per_fOhm_m2": 0.3855, "perfect_crystal's_ballistic_conductance_per_fOhm_m2": 0.87, "percent_of_channels_reflected": 55.7, "program's_estimate_of_the_k_sum's_error_in_the_conductance_percent": 0.8}, "PBEsol": {"specific_resistance_fOhm_m2": 1.32, "conductance_per_fOhm_m2": 0.422, "perfect_crystal's_ballistic_conductance_per_fOhm_m2": 0.953, "percent_of_channels_reflected": 55.7, "program's_estimate_of_the_k_sum's_error_in_the_conductance_percent": 0.8}, "LAK": {"specific_resistance_fOhm_m2": 1.67, "conductance_per_fOhm_m2": 0.3365, "perfect_crystal's_ballistic_conductance_per_fOhm_m2": 0.766, "percent_of_channels_reflected": 56.1, "program's_estimate_of_the_k_sum's_error_in_the_conductance_percent": 0.8}, "PBEsol+SOC": {"specific_resistance_fOhm_m2": 1.68, "conductance_per_fOhm_m2": 0.3426, "perfect_crystal's_ballistic_conductance_per_fOhm_m2": 0.807, "percent_of_channels_reflected": 57.5, "program's_estimate_of_the_k_sum's_error_in_the_conductance_percent": 0.9}}, "clean_boundary's_specific_resistance_fOhm_m2": {"r²SCAN": 1.32, "PBEsol": 1.23, "LAK": 1.54, "PBEsol+SOC": 1.6}, "added_resistance_fOhm_m2": {"r²SCAN": 0.12, "PBEsol": 0.1, "LAK": 0.12, "PBEsol+SOC": 0.08}, "added_as_percent_of_the_clean": {"r²SCAN": 9, "PBEsol": 8, "LAK": 8, "PBEsol+SOC": 5}, "agreement": "All 4 methods with a value have it raise the resistance, by 5% to 9%.", "in_r²SCAN": {"guest's_neighbours_within_1.25_times_its_shortest_bonds_A": {"W": [2.15, 2.2, 2.33, 2.35]}, "widening_over_the_clean_boundary_A": 0.06, "grains'_slide_from_the_start_A": 0.02, "largest_change_in_a_distance_under_3.5_A_from_the_start_A": 0.03, "guest's_Bader_charge_e": -0.82}, "notes_on_the_results": {"doubts": ["In r²SCAN and PBEsol and LAK and PBEsol+SOC this cell or the clean one lacks the second, refined self-consistent run, so their difference is less sure.", "In the transmission's longer slab r²SCAN leaves a force of 0.12 eV/Å on a relaxed atom."]}}, {"guests_per_nm2": 2.35, "guests'_spacing_along_their_rows_and_between_those_A": [5.3, 8.1], "doubts": ["Some of these results are doubtful; see the notes after them."], "results": {"r²SCAN": {"specific_resistance_fOhm_m2": 1.73, "conductance_per_fOhm_m2": 0.3468, "perfect_crystal's_ballistic_conductance_per_fOhm_m2": 0.87, "percent_of_channels_reflected": 60.1, "program's_estimate_of_the_k_sum's_error_in_the_conductance_percent": 0.8}, "PBEsol": {"specific_resistance_fOhm_m2": 1.55, "conductance_per_fOhm_m2": 0.3849, "perfect_crystal's_ballistic_conductance_per_fOhm_m2": 0.951, "percent_of_channels_reflected": 59.5, "program's_estimate_of_the_k_sum's_error_in_the_conductance_percent": 0.7}, "LAK": {"specific_resistance_fOhm_m2": 2.11, "conductance_per_fOhm_m2": 0.2923, "perfect_crystal's_ballistic_conductance_per_fOhm_m2": 0.766, "percent_of_channels_reflected": 61.8, "program's_estimate_of_the_k_sum's_error_in_the_conductance_percent": 0.8}, "PBEsol+SOC": {"specific_resistance_fOhm_m2": 1.83, "conductance_per_fOhm_m2": 0.326, "perfect_crystal's_ballistic_conductance_per_fOhm_m2": 0.807, "percent_of_channels_reflected": 59.6, "program's_estimate_of_the_k_sum's_error_in_the_conductance_percent": 0.8}}, "clean_boundary's_specific_resistance_fOhm_m2": {"r²SCAN": 1.32, "PBEsol": 1.23, "LAK": 1.54, "PBEsol+SOC": 1.6}, "added_resistance_fOhm_m2": {"r²SCAN": 0.41, "PBEsol": 0.32, "LAK": 0.57, "PBEsol+SOC": 0.23}, "added_as_percent_of_the_clean": {"r²SCAN": 31, "PBEsol": 26, "LAK": 37, "PBEsol+SOC": 14}, "agreement": "All 4 methods with a value have it raise the resistance, by 14% to 37%.", "in_r²SCAN": {"guest's_neighbours_within_1.25_times_its_shortest_bonds_A": {"W": [2.15, 2.15, 2.29, 2.36]}, "widening_over_the_clean_boundary_A": 0.11, "grains'_slide_from_the_start_A": 0.07, "largest_change_in_a_distance_under_3.5_A_from_the_start_A": 0.27, "guest's_Bader_charge_e": -0.82}, "notes_on_the_results": {"doubts": ["The methods differ by more than twofold on what the guest adds, so its size is unsettled.", "In r²SCAN and PBEsol and LAK and PBEsol+SOC this cell or the clean one lacks the second, refined self-consistent run, so their difference is less sure.", "In the transmission's longer slab r²SCAN leaves a force of 0.10 eV/Å on a relaxed atom."]}}, {"guests_per_nm2": 4.69, "guests'_spacing_along_their_rows_and_between_those_A": [4.5, 4.8], "doubts": ["Some of these results are doubtful; see the notes after them."], "results": {"r²SCAN": {"specific_resistance_fOhm_m2": 1.76, "conductance_per_fOhm_m2": 0.3433, "perfect_crystal's_ballistic_conductance_per_fOhm_m2": 0.869, "percent_of_channels_reflected": 60.5, "program's_estimate_of_the_k_sum's_error_in_the_conductance_percent": 0.6}, "PBEsol": {"specific_resistance_fOhm_m2": 1.62, "conductance_per_fOhm_m2": 0.3742, "perfect_crystal's_ballistic_conductance_per_fOhm_m2": 0.95, "percent_of_channels_reflected": 60.6, "program's_estimate_of_the_k_sum's_error_in_the_conductance_percent": 0.7}, "LAK": {"specific_resistance_fOhm_m2": 2.09, "conductance_per_fOhm_m2": 0.2943, "perfect_crystal's_ballistic_conductance_per_fOhm_m2": 0.764, "percent_of_channels_reflected": 61.5, "program's_estimate_of_the_k_sum's_error_in_the_conductance_percent": 0.7}, "PBEsol+SOC": {"specific_resistance_fOhm_m2": 1.9, "conductance_per_fOhm_m2": 0.318, "perfect_crystal's_ballistic_conductance_per_fOhm_m2": 0.806, "percent_of_channels_reflected": 60.6, "program's_estimate_of_the_k_sum's_error_in_the_conductance_percent": 0.7}}, "clean_boundary's_specific_resistance_fOhm_m2": {"r²SCAN": 1.32, "PBEsol": 1.23, "LAK": 1.54, "PBEsol+SOC": 1.6}, "added_resistance_fOhm_m2": {"r²SCAN": 0.44, "PBEsol": 0.39, "LAK": 0.55, "PBEsol+SOC": 0.31}, "added_as_percent_of_the_clean": {"r²SCAN": 33, "PBEsol": 32, "LAK": 35, "PBEsol+SOC": 19}, "agreement": "All 4 methods with a value have it raise the resistance, by 19% to 35%.", "in_r²SCAN": {"guest's_neighbours_within_1.25_times_its_shortest_bonds_A": {"W": [2.08, 2.09, 2.25, 2.33]}, "widening_over_the_clean_boundary_A": 0.45, "grains'_slide_from_the_start_A": 0.5, "largest_change_in_a_distance_under_3.5_A_from_the_start_A": 1.15, "guest's_Bader_charge_e": -0.81}, "notes_on_the_results": {"doubts": ["From its start at the searched site the grains slid by 0.5 Å, and neighbours' distances changed by up to 1.1 Å. So the boundary has changed its form, and the added resistance includes that.", "In r²SCAN and PBEsol and LAK and PBEsol+SOC this cell or the clean one lacks the second, refined self-consistent run, so their difference is less sure.", "In the transmission's longer slab r²SCAN leaves a force of 0.10 eV/Å on a relaxed atom."]}}], "the_boundary": {"about": "In r²SCAN, for the clean boundary in the periodic bicrystal. A bond joins atoms within 3.83 Å. An atom is disturbed if its neighbours lie, as a root mean square, over a tenth of the shortest bond from their places in either grain.", "lattice_constants_A": [3.169, 3.169, 3.169], "energy_J_m2": 2.654, "excess_volume_A3_per_A2": 0.35, "repeat's_area_A2": 21.3, "the_boundary's_plane_is": "no mirror or glide plane", "disturbed_atoms_per_nm2": 28.2, "net_bonds_missing_per_nm2": 14.1, "shortest_distances_A": {"bicrystal": {"W–W": 2.59}, "bulk": {"W–W": 2.74}}}, "structure_at_4.69_guests_per_nm2": {"guest's_place_among_the_atoms_between_counted_from_0": 12, "repeat_in_the_plane_A": [[4.4816, 0.0, 0.0], [-2.2408, 4.7535, 0.0]], "lower_crystal": {"fills_the_heights_below_A": 3.224, "vectors_A": [[-4.4816, 0.0, 0.0], [-2.2408, -4.7535, 0.0], [2.2408, 2.1127, 0.7469]], "atoms_A": [["W", 1.123, 2.398, 6.586]]}, "atoms_between_A": [["W", 1.124, 3.455, 3.594], ["W", 1.123, 0.814, 4.345], ["W", -1.117, 2.927, 5.089], ["W", 3.365, 0.287, 5.834], ["W", 1.124, 2.399, 6.59], ["W", -1.118, 4.512, 7.326], ["W", 3.366, 1.884, 8.073], ["W", 1.124, 4.002, 8.816], ["W", 1.123, 1.337, 9.563], ["W", -1.122, 3.462, 10.355], ["W", 3.4, 0.743, 10.995], ["W", 1.016, 2.957, 11.768], ["F", 2.1, 1.064, 12.592], ["W", -1.198, 2.793, 13.406], ["W", 0.825, 0.56, 14.17], ["W", 0.899, 3.309, 14.839], ["W", 3.13, 1.172, 15.621], ["W", -1.348, 3.834, 16.362], ["W", 0.891, 1.711, 17.108], ["W", 0.892, 4.344, 17.856], ["W", 3.131, 2.232, 18.592], ["W", 0.89, 0.12, 19.348], ["W", 0.89, 2.762, 20.089], ["W", 3.132, 0.648, 20.838], ["W", -1.35, 3.288, 21.587], ["W", 0.891, 1.175, 22.337]], "upper_crystal": {"fills_the_heights_above_A": 22.705, "vectors_A": [[4.4816, 0.0, 0.0], [2.2408, 4.7535, 0.0], [-2.2408, -2.1127, 0.7469]], "atoms_A": [["W", 0.891, 2.759, 20.091]]}}, "run_times": ["r²SCAN relaxation between two leads, in our DFT code, 2 runs (43 to 44 atoms): 42 to 212 s each on 16 vCPUs (AMD EPYC, AMD EPYC 9755).", "r²SCAN relaxation of a bicrystal and its third vector, in our DFT code, 2 runs (136 to 137 atoms): 177 to 359 s each on 32 vCPUs (AMD EPYC 9755).", "r²SCAN relaxation between two leads, in our DFT code, 2 runs (87 to 173 atoms): 356 to 656 s each on 32 vCPUs (AMD EPYC).", "r²SCAN transmission in our DFT code, 2 runs (131 to 261 atoms): 187 to 731 s each on one H100.", "PBEsol transmission in our DFT code, 2 runs (131 to 261 atoms): 168 to 628 s each on one H100.", "LAK transmission in our DFT code, 2 runs (131 to 261 atoms): 202 to 670 s each on one H100.", "transmission in our DFT code, with no result as it ran out of memory: 129 s on one H100.", "PBEsol+SOC transmission in our DFT code, in which at least one calculation stopped for want of memory: 3 s on 32 vCPUs (AMD EPYC 9755).", "PBEsol+SOC transmission in our DFT code, 4 runs (65 to 261 atoms): 200 to 8,227 s each on one H100.", "r²SCAN transmission in our DFT code, 2 runs (65 to 66 atoms): 2,604 to 2,771 s each on 16 vCPUs (Intel Xeon).", "PBEsol transmission in our DFT code, 2 runs (65 to 66 atoms): 1,336 to 3,823 s each on 16 vCPUs (AMD EPYC 9755, Intel Xeon).", "LAK transmission in our DFT code, 2 runs (65 to 66 atoms): 1,967 to 3,683 s each on 16 vCPUs (Intel Xeon).", "r²SCAN relaxation of a bicrystal and its third vector, in our DFT code, 4 runs (34 to 69 atoms): 120 to 758 s each on 16 vCPUs (Intel Xeon)."]}